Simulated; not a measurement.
{"formula": "Sr5Nb4O15", "space_group": "P-3c1", "property": "relaxed structure and ground state", "method": {"name": "HSEsol", "program": "dft", "in_general": "The crystal is relaxed with density functional theory in a plane-wave PAW code, using HSEsol, a hybrid of PBEsol with a quarter of exact exchange at short range, with spin. DFT starts from a learned potential's guess (PET-MAD or PET-OMat) where that lies near the starting structure, and from the starting structure too where the guess goes far. A few collinear magnetic orders are tried wherever a moment survives, and the relaxation keeps the starting symmetry unless such an order lowers it. All this is at 0 K, for perfectly ordered crystals, without zero-point energy, spin–orbit coupling, a Hubbard U or long-range dispersion forces. Here r²SCAN relaxes each crystal first and searches its magnetic orders. HSEsol then relaxes it again on a coarser k-mesh, and its energy is corrected to the usual mesh by the change that r²SCAN shows between the two. In HSE06, where we tested it, that leaves an error of about 2 meV per atom in an insulator, and up to 20 in a metal. Where both functionals give a crystal no moments and a gap of over 0.15 eV, and r²SCAN shows that the coarser mesh displaces its structure, that is corrected in the same way.", "caveats": ["HSEsol keeps HSE06's screening length, which HSE06's authors chose partly by its agreement with 13 solids' measured band gaps, and this crystal may have been among them."]}, "values": {"volume_Å3_per_atom": 12.91, "density_g_per_cm3": 5.63, "formation_energy_eV_per_atom": -3.119, "band_gap_eV": 4.47, "least_direct_gap_eV": 4.51, "magnetic_order": "none"}, "structure": {"cell": {"a": 5.61, "c": 22.732}, "sites": [["Sr", "2a", 0, 0, 0.25], ["Sr", "4d", "1/3", "2/3", 0.029], ["Sr", "4d", "1/3", "2/3", 0.3587], ["Nb", "4c", 0, 0, 0.091], ["Nb", "4d", "1/3", "2/3", 0.1973], ["O", "6f", 0.4568, 0, 0.25], ["O", "12g", 0.1012, 0.3323, 0.4441], ["O", "12g", 0.1193, 0.3314, 0.6542]], "relaxed_in": "HSEsol", "starting_structure": "a measured one from the Crystallography Open Database", "before_relaxation": {"space_group": "P-3c1", "cell": {"a": 5.666, "c": 22.968}, "sites": [["Sr", "2a", 0, 0, 0.25], ["Sr", "4d", "1/3", "2/3", 0.0311], ["Sr", "4d", "1/3", "2/3", 0.3578], ["Nb", "4c", 0, 0, 0.0908], ["Nb", "4d", "1/3", "2/3", 0.1972], ["O", "6f", 0.4639, 0, 0.25], ["O", "12g", 0.1096, 0.3327, 0.4443], ["O", "12g", 0.1252, 0.3339, 0.6535]]}}, "measured": ["Measured at an unlisted temperature: a = 5.666 Å and c = 22.968 Å (Teneze et al., Zeitschrift für Kristallographie - New Crystal Structures 215, 11, 2000; COD 8101224). The relaxed volume is 3.0% smaller. In the measured cell, the relaxed fractional coordinates put every atom within 0.05 Å of its measured place."], "notes_on_the_results": {"notes": ["Relaxed Sr₅Nb₄O₁₅: space group P-3c1, 48 atoms in the primitive cell, 12.91 Å³ per atom, 5.63 g/cm³", "Neighbours: Sr1 has 12 O (3 at 2.56, 6 at 2.72 and 3 at 3.05 Å) [SrO₁₂ cuboctahedron]. Sr2 has 12 O (6 at 2.52 to 2.55 and 6 at 3.23 to 3.29 Å) [distorted SrO₁₂ anticuboctahedron]. Sr3 has 12 O (6 at 2.56, 3 at 2.96 and 3 at 3.08 Å) [distorted SrO₁₂ cuboctahedron]. Nb1 has 6 O (3 at 1.84 and 3 at 2.17 Å) [NbO₆ octahedron, uneven bonds, angles 81 to 103°]. Nb2 has 6 O (3 at 1.92 and 3 at 2.03 Å) [NbO₆ octahedron, angles 87 to 96°]. O1 has 2 Nb at 2.03 Å (166° apart) and 4 Sr (1 at 2.56, 2 at 2.96 and 1 at 3.05 Å). O2 has 1 Nb at 1.84 Å and 3 Sr (1 at 2.52, 1 at 2.55 and 1 at 2.56 Å). O3 has 2 Nb at 1.92 and 2.17 Å (162° apart) and 4 Sr (2 at 2.56 to 2.72 and 2 at 3.08 to 3.29 Å). The shortest Sr–Nb distance is 3.44 Å and Sr–Sr 3.50 Å.", "Formation energy: −3.119 eV per atom, from fcc Sr (space group Fm-3m, ferromagnetic in the lowest state that our search found in HSEsol, unlike the real metal), bcc Nb (space group Im-3m) and O₂ molecules.", "Magnetism: no moments.", "r²SCAN had relaxed the crystal to 13.32 Å³ per atom.", "Band gap (HSEsol): 4.47 eV, indirect, from M to Γ. The least direct gap is 4.51 eV, at Γ. On this structure r²SCAN's gap is 3.54 eV, and its least direct gap is 3.58 eV."]}, "run_times": {"this_calculation": ["The learned potential PET-MAD, first guess at the structure, which DFT may not use (48 atoms): 15 s on 4 vCPUs (AMD EPYC).", "r²SCAN single point, 3 runs (48 atoms): from 9 s (9 k-points) to 2.7 min (98 k-points) on 4 vCPUs, summing to 3.3 min.", "r²SCAN single point (48 atoms, 98 k-points): 12 s on 16 vCPUs (AMD EPYC).", "r²SCAN relaxation (48 atoms, 16 k-points, 6 steps): 27 s on 4 vCPUs (Intel Xeon 6975P-C).", "HSEsol relaxation (48 atoms, 9 k-points, 7 steps): 9.4 min on 16 vCPUs (AMD EPYC).", "r²SCAN single point with band energies, 3 runs (48 atoms, 16 k-points): from 5 s (bands at 6 k-points) to 20 s (bands at 34 k-points) on 16 vCPUs (AMD EPYC), summing to 40 s.", "HSEsol single point (48 atoms, 16 k-points): 2.1 min on 16 vCPUs (AMD EPYC).", "Together these used 3.6 vCPU-hours."]}}